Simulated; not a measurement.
{"material": "amorphous SiO₂/largely crystalline HfO₂ with an oxide layer of 50% Ce and 50% Sr", "family": "dipole layers between amorphous silica and largely crystalline hafnia", "design": {"dopant": "Sr", "codopant": "Ce", "share": 50}, "added_cations_1e14_per_cm2": {"Ce": 3.63, "Sr": 3.63}, "method": "Learned potentials made this structure. NEP89 quenched the two films, and PET-MAD relaxed them, and then, with every mass set to 25 u, melted the middle of the stack at 5000 K, held it at 3200 K for 4.5 ps, cooled it to 1400 K in 9 ps and then to 100 K, and relaxed it. r²SCAN at 500 eV (PAW, Γ point, dipole correction) then relaxed it for up to 12 steps, towards 0.12 eV/Å. Atoms tagged 0 stayed where the potentials put them, and those tagged 2 moved as one body. The undoped stacks' and crystalline oxides' values were calculated beforehand in the DFT code, with the same PAW files. A threshold shift is the vacuum step of a blank, which is the same stack with a layer of HfO₂, less this stack's.", "check_against_measurements": "This method missed its check: for six elements, differences between mean shifts were 0.32 V off, where 0.25 was allowed and predicting no change gives 0.44. That supports a large change's direction, and not its size. The other quantities are unchecked. No measured shift was compared for Ce. Measured with Sr alone, in other stacks: the most negative of five caps of unknown dose (Kirsch et al., Applied Physics Letters, 2008), whose shifts were 0.25 to 0.6 V in size (Sivasubramani et al., VLSI Symposium 2007).", "limits": "There is no silicon channel, gate metal or fixed charge, and the layer was put at the interface by hand. The potentials have no explicit long-range electrostatics. PET-MAD's energies favour large dipoles more than r²SCAN's do, so it probably exaggerates differences between layers. The slab's free faces can set its gap. The melt's height is fixed by an assumed volume for each oxide, which the added thickness mostly repeats.", "note": "This is one small glass. Its step scatters from glass to glass by 0.6 to 1.2 V, depending on the layer, so only the mean of many is a prediction. A state's shares are as the DFT code divides it among the atoms, and another division would give other shares.", "zero_of_the_shifts": "The blank only adds HfO₂ to HfO₂, which should shift nothing, yet its vacuum step lies 0.26 ± 0.05 V from that of the stack with no layer, for an unknown cause. So the zero of these shifts is unsure by about that much, and those from the blank were mostly more negative than the measured ones.", "threshold_shift_of_all_cells_V": {"mean": -0.709, "standard_error": 0.071, "cells": 123, "mean_from_the_stack_with_no_layer": -0.44}, "r2SCAN": {"vacuum_step_hafnia_less_silica_eV": 0.287, "slab_gap_eV": 0.326, "highest_filled_state_shares": {"Si": 0.0, "O": 0.95, "Hf": 0.04, "Ce": 0.01, "Sr": 0.0}, "lowest_empty_state_shares": {"Si": 0.0, "O": 0.03, "Hf": 0.0, "Ce": 0.97, "Sr": 0.0}, "threshold_shift_V": -2.07, "largest_force_left_eV_per_angstrom": 0.12, "dopants": {"Ce": {"effective_coordination_number": 5.21, "oxygen_bond_angstrom": 2.233, "share_of_its_oxygens_on_Si": 0.82, "share_of_its_oxygens_on_Hf": 0.14}, "Sr": {"effective_coordination_number": 4.8, "oxygen_bond_angstrom": 2.51, "share_of_its_oxygens_on_Si": 0.47, "share_of_its_oxygens_on_Hf": 0.59}}, "Si_O_Si_bridges": 39, "oxygens_on_one_Si": 18, "O_O_bonds": 0}, "structure_from_the_learned_potentials": {"cell_angstrom": [10.5, 10.5, 30.0], "elements": "Si Si Si O O Si O Si O O O O O Si O Si O Si O O O Si O O Si O O O O O Si Si Si O Si Si O Si O O O O Si O Si O O O O O Si Si O O O Si Si O O O Si O O Si O O O O O O O O O O Hf O Hf Hf Hf O O Hf O O O O O O Hf Hf O Hf Hf O O Hf Hf O O Hf Hf Hf O O O Hf O Hf O Hf Hf O O O O O Hf O O Hf O O O O O O O O O O Hf O O O O O Hf O O Hf O O O Hf O O O O Ce O Ce O Sr Ce O O O O Ce O Sr Sr Sr O", "tags": "01111111100001010101110111110010001100111110011111000000000100001001011121112222112112211221212212122121211122121112112211112121121122212122222111111111111111111111", "positions_angstrom": [[6.223, 4.49, 6.84], [5.514, 4.556, 9.644], [8.95, 2.057, 11.231], [5.052, 1.362, 18.376], [8.731, 9.27, 13.308], [2.624, 5.609, 9.821], [1.165, 4.916, 9.515], [2.139, 7.628, 14.397], [6.596, 3.694, 14.073], [4.187, 0.811, 6.19], [7.568, 8.087, 6.291], [6.368, 3.982, 8.368], [7.666, 4.291, 6.092], [4.015, 6.667, 12.22], [9.73, 7.758, 7.772], [6.953, 2.254, 13.447], [4.166, 2.169, 8.384], [9.225, 0.315, 13.645], [9.373, 4.705, 8.027], [6.491, 9.41, 10.711], [4.086, 10.321, 14.359], [3.743, 7.866, 17.112], [4.89, 8.663, 6.645], [8.015, 2.9, 12.267], [7.591, 8.088, 13.144], [6.281, 5.943, 10.153], [7.489, 7.405, 11.603], [4.833, 7.669, 11.171], [3.679, 10.112, 8.483], [10.27, 10.38, 7.5], [7.299, 10.386, 9.686], [9.988, 9.17, 8.514], [6.169, 7.696, 7.1], [6.127, 0.39, 8.665], [6.314, 7.672, 10.378], [4.74, 2.236, 17.012], [9.416, 6.224, 5.743], [9.2, 7.764, 6.238], [9.743, 3.208, 10.36], [3.287, 1.904, 16.44], [7.796, 9.627, 16.778], [1.181, 8.886, 14.158], [2.352, 8.643, 9.757], [8.571, 9.499, 9.191], [10.389, 3.931, 9.039], [6.223, 8.83, 13.618], [7.983, 1.227, 10.262], [5.763, 3.724, 10.982], [2.667, 7.165, 9.218], [9.727, 1.022, 12.23], [9.216, 4.729, 6.396], [3.746, 9.859, 6.863], [6.428, 7.874, 8.724], [5.076, 3.48, 6.235], [2.205, 9.547, 6.322], [0.645, 10.102, 6.167], [0.906, 2.618, 6.497], [0.977, 9.071, 9.134], [0.717, 1.18, 5.695], [3.945, 4.868, 9.221], [3.995, 2.358, 6.764], [5.842, 6.102, 6.802], [2.51, 2.918, 6.371], [4.596, 0.791, 9.146], [4.358, 0.907, 10.686], [0.59, 2.769, 8.117], [10.373, 3.712, 5.82], [2.716, 9.278, 11.101], [10.183, 8.895, 5.472], [4.403, 6.417, 17.199], [5.865, 1.236, 12.928], [3.325, 7.69, 13.233], [9.802, 4.699, 22.706], [8.21, 8.685, 20.501], [7.991, 5.076, 18.983], [9.8, 8.727, 18.554], [1.053, 0.564, 22.999], [6.302, 8.473, 24.096], [2.798, 3.226, 24.098], [6.302, 9.946, 22.707], [6.465, 3.874, 19.673], [9.895, 1.962, 20.433], [6.301, 1.974, 22.514], [2.672, 0.555, 19.0], [2.9, 8.321, 18.481], [4.55, 1.929, 24.471], [1.051, 1.934, 24.471], [4.402, 8.51, 20.536], [6.301, 1.931, 20.015], [9.801, 3.228, 24.099], [2.803, 9.949, 22.713], [9.833, 7.464, 20.359], [6.298, 3.225, 24.098], [1.17, 3.164, 20.324], [1.052, 7.182, 24.472], [9.804, 8.477, 24.1], [4.367, 9.93, 19.084], [2.802, 1.977, 22.513], [2.652, 5.616, 18.983], [4.551, 0.562, 22.998], [4.549, 5.811, 22.992], [8.191, 10.062, 18.776], [6.304, 7.223, 22.509], [4.547, 6.026, 20.819], [8.047, 1.93, 24.47], [0.99, 9.907, 18.871], [3.99, 3.348, 19.87], [2.791, 1.956, 20.444], [8.052, 7.18, 24.465], [1.051, 5.816, 22.996], [6.382, 7.708, 20.47], [1.047, 4.376, 24.525], [9.333, 3.62, 19.493], [0.987, 6.028, 20.9], [1.493, 6.207, 14.634], [4.55, 4.371, 24.52], [0.782, 4.69, 19.062], [9.822, 6.128, 18.824], [9.807, 1.979, 22.515], [2.802, 8.475, 24.098], [4.605, 0.801, 20.832], [7.976, 1.248, 14.259], [2.958, 8.056, 15.755], [8.063, 0.999, 20.862], [8.05, 4.372, 24.521], [8.083, 6.164, 20.877], [9.804, 9.949, 22.712], [10.006, 0.815, 18.761], [7.545, 1.482, 18.494], [6.3, 4.696, 22.706], [2.745, 7.172, 20.378], [4.809, 9.139, 17.15], [4.553, 7.178, 24.465], [2.8, 7.226, 22.512], [9.812, 7.228, 22.512], [4.848, 3.854, 17.206], [8.05, 5.811, 22.994], [1.147, 8.504, 20.386], [2.798, 4.699, 22.71], [8.051, 0.561, 22.998], [4.554, 9.619, 24.523], [8.05, 9.621, 24.524], [1.054, 9.625, 24.528], [4.682, 5.014, 18.965], [7.962, 4.635, 17.099], [6.378, 6.445, 18.887], [1.507, 2.196, 14.384], [1.192, 9.9, 16.922], [6.106, 10.19, 15.54], [0.987, 0.694, 20.904], [4.557, 10.029, 12.358], [5.069, 5.76, 13.026], [9.133, 2.504, 16.854], [1.92, 0.48, 15.181], [0.723, 3.843, 17.343], [2.889, 5.799, 11.412], [7.828, 6.733, 13.99], [6.322, 9.552, 19.342], [6.964, 5.058, 12.286], [5.901, 1.728, 15.966], [6.274, 5.518, 15.772], [2.297, 4.139, 15.624], [9.943, 8.428, 15.924], [10.098, 0.302, 14.954]]}, "structure_after_r2SCAN": {"cell_angstrom": [10.5, 10.5, 30.0], "elements": "Si Si Si O O Si O Si O O O O O Si O Si O Si O O O Si O O Si O O O O O Si Si Si O Si Si O Si O O O O Si O Si O O O O O Si Si O O O Si Si O O O Si O O Si O O O O O O O O O O Hf O Hf Hf Hf O O Hf O O O O O O Hf Hf O Hf Hf O O Hf Hf O O Hf Hf Hf O O O Hf O Hf O Hf Hf O O O O O Hf O O Hf O O O O O O O O O O Hf O O O O O Hf O O Hf O O O Hf O O O O Ce O Ce O Sr Ce O O O O Ce O Sr Sr Sr O", "tags": "01111111100001010101110111110010001100111110011111000000000100001001011121112222112112211221212212122121211122121112112211112121121122212122222111111111111111111111", "positions_angstrom": [[6.223, 4.49, 6.84], [5.533, 4.569, 9.648], [8.963, 2.04, 11.229], [5.124, 1.217, 18.282], [8.812, 9.207, 13.261], [2.628, 5.607, 9.825], [1.172, 4.907, 9.515], [2.139, 7.531, 14.345], [6.645, 3.67, 14.055], [4.187, 0.811, 6.19], [7.568, 8.087, 6.291], [6.368, 3.982, 8.368], [7.666, 4.291, 6.092], [4.035, 6.655, 12.22], [9.73, 7.758, 7.772], [6.961, 2.204, 13.449], [4.166, 2.169, 8.384], [9.27, 0.262, 13.621], [9.373, 4.705, 8.027], [6.498, 9.4, 10.709], [4.156, 10.235, 14.377], [3.737, 7.746, 17.084], [4.89, 8.663, 6.645], [8.027, 2.867, 12.269], [7.643, 8.061, 13.122], [6.332, 5.934, 10.145], [7.522, 7.399, 11.578], [4.856, 7.643, 11.165], [3.679, 10.112, 8.483], [10.27, 10.38, 7.5], [7.296, 10.386, 9.688], [9.988, 9.17, 8.514], [6.169, 7.696, 7.1], [6.127, 0.39, 8.665], [6.332, 7.663, 10.377], [4.807, 2.149, 16.962], [9.416, 6.224, 5.743], [9.2, 7.764, 6.238], [9.732, 3.202, 10.346], [3.357, 1.825, 16.382], [7.842, 9.579, 16.769], [1.173, 8.782, 14.123], [2.334, 8.623, 9.784], [8.571, 9.499, 9.191], [10.389, 3.931, 9.039], [6.307, 8.822, 13.626], [7.982, 1.226, 10.257], [5.789, 3.728, 10.981], [2.653, 7.156, 9.209], [9.748, 0.988, 12.2], [9.216, 4.729, 6.396], [3.746, 9.859, 6.863], [6.428, 7.874, 8.724], [5.076, 3.48, 6.235], [2.205, 9.547, 6.322], [0.645, 10.102, 6.167], [0.906, 2.618, 6.497], [0.977, 9.071, 9.134], [0.717, 1.18, 5.695], [3.965, 4.886, 9.224], [3.995, 2.358, 6.764], [5.842, 6.102, 6.802], [2.51, 2.918, 6.371], [4.596, 0.791, 9.146], [4.357, 0.868, 10.683], [0.59, 2.769, 8.117], [10.373, 3.712, 5.82], [2.717, 9.24, 11.126], [10.183, 8.895, 5.472], [4.429, 6.312, 17.155], [5.831, 1.269, 12.879], [3.404, 7.69, 13.257], [9.864, 4.589, 22.673], [8.251, 8.587, 20.528], [8.071, 4.991, 18.936], [9.835, 8.668, 18.573], [1.115, 0.454, 22.966], [6.364, 8.362, 24.063], [2.86, 3.116, 24.065], [6.364, 9.836, 22.674], [6.564, 3.793, 19.643], [9.969, 1.896, 20.412], [6.364, 1.864, 22.48], [2.746, 0.45, 18.974], [2.944, 8.202, 18.47], [4.612, 1.819, 24.438], [1.114, 1.824, 24.438], [4.455, 8.394, 20.516], [6.328, 1.866, 19.974], [9.864, 3.118, 24.065], [2.865, 9.839, 22.679], [9.886, 7.367, 20.342], [6.361, 3.114, 24.065], [1.264, 3.048, 20.216], [1.114, 7.072, 24.439], [9.867, 8.367, 24.067], [4.424, 9.803, 19.065], [2.864, 1.866, 22.48], [2.734, 5.481, 18.984], [4.614, 0.452, 22.965], [4.612, 5.701, 22.958], [8.239, 9.991, 18.855], [6.367, 7.112, 22.476], [4.633, 5.919, 20.782], [8.11, 1.819, 24.436], [1.037, 9.847, 18.893], [4.152, 3.186, 19.86], [2.87, 1.849, 20.418], [8.115, 7.069, 24.432], [1.113, 5.706, 22.962], [6.433, 7.574, 20.434], [1.11, 4.266, 24.492], [9.418, 3.544, 19.45], [1.032, 5.918, 20.858], [1.58, 6.057, 14.41], [4.612, 4.26, 24.486], [0.841, 4.606, 19.002], [9.89, 6.059, 18.766], [9.87, 1.868, 22.482], [2.865, 8.365, 24.065], [4.679, 0.664, 20.777], [7.976, 1.15, 14.197], [2.828, 7.89, 15.795], [8.12, 0.88, 20.798], [8.112, 4.262, 24.488], [8.143, 6.057, 20.825], [9.866, 9.839, 22.678], [10.055, 0.753, 18.748], [7.575, 1.394, 18.468], [6.363, 4.586, 22.673], [2.796, 7.058, 20.358], [4.794, 9.022, 17.07], [4.615, 7.067, 24.432], [2.863, 7.116, 22.478], [9.875, 7.118, 22.479], [4.931, 3.754, 17.197], [8.113, 5.701, 22.961], [1.206, 8.399, 20.369], [2.861, 4.588, 22.676], [8.114, 0.451, 22.965], [4.616, 9.509, 24.49], [8.113, 9.511, 24.491], [1.116, 9.514, 24.495], [4.757, 4.902, 18.956], [8.033, 4.523, 17.052], [6.439, 6.332, 18.817], [1.593, 2.099, 14.288], [1.21, 9.873, 16.936], [6.151, 10.121, 15.613], [1.047, 0.598, 20.864], [4.585, 10.007, 12.38], [5.092, 5.719, 12.994], [9.22, 2.396, 16.855], [1.98, 0.408, 15.165], [0.789, 3.784, 17.269], [2.895, 5.809, 11.41], [7.838, 6.663, 13.926], [6.374, 9.363, 19.233], [6.988, 5.04, 12.303], [5.968, 1.7, 15.876], [6.31, 5.419, 15.813], [2.34, 4.034, 15.507], [10.022, 8.432, 15.996], [10.13, 0.272, 14.939]]}, "run_times": ["melt and quench of 2 cells with the learned potential PET-MAD, 64 runs (164 atoms): 2,319 to 6,924 s each on 4 vCPUs (AMD EPYC, Intel Xeon).", "r²SCAN relaxation, 128 runs (164 atoms): 512 to 8,379 s each on 16 vCPUs (AMD EPYC, Intel Xeon).", "HSE06 single point, 4 runs (164 atoms): 915 to 1,430 s each on 16 vCPUs (Intel Xeon)."]}